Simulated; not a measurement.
{"formula": "Cu5Zn4Te3O18", "space_group": "C2/c", "property": "refractive index and optical absorption", "method": {"name": "r²SCAN by independent particles, moved to HSE06's gap, without excitons, local fields, phonons or spin–orbit coupling", "program": "dft", "known_error": "We have no test on magnets, and in our tests on 54 other crystals with direct gaps over 1.2 eV, it missed the refractive index measured below the gap by 3% on average."}, "notes": ["The onsets share the error of HSE06's gap. In our tests on nine magnetic oxides of copper, HSE06's gap was always wider than the measured one, by 1.4 eV on average.", "Coordinates of k are in the reciprocal axes of the conventional cell.", "The remaining notes are on the crystal's structure and ground state.", "r²SCAN can choose the wrong magnetic order, or give one to a crystal that really has none."], "caution": "Some of these results are doubtful; see the notes after them.", "structure": {"cell": {"a": 14.851, "b": 8.805, "c": 10.348, "beta": 96.44}, "sites": [["Cu", "4e", 0, 0.1672, 0.25], ["Cu", "8f", 0.1511, 0.1664, 0.7642], ["Cu", "8f", 0.1641, 0.3054, 0.0518], ["Zn", "8f", 0.0188, 0.343, 0.5355], ["Zn", "8f", 0.2024, 0.1362, 0.419], ["Te", "4a", 0, 0, 0], ["Te", "8f", 0.1573, 0.4907, 0.2995], ["O", "8f", 0.0714, 0.1532, 0.4198], ["O", "8f", 0.0709, 0.1717, 0.9498], ["O", "8f", 0.0752, 0.011, 0.6625], ["O", "8f", 0.0739, 0.4942, 0.4268], ["O", "8f", 0.0976, 0.3298, 0.1989], ["O", "8f", 0.0984, 0.35, 0.6945], ["O", "8f", 0.2175, 0.3327, 0.8864], ["O", "8f", 0.2364, 0.3508, 0.4005], ["O", "8f", 0.2482, 0.4705, 0.1691]], "relaxed_in": "r²SCAN", "starting_structure": "a calculated one from the Materials Project"}, "values": {"refractive_index_at_long_wavelengths": 2.06, "electronic_permittivity": 4.23, "refractive_index_at_589_nm": 2.15, "refractive_index_at_589_nm_by_polarisation": {"at 17° from a": 2.1, "at 24° from c": 2.17, "along b": 2.18}, "birefringence_at_long_wavelengths": 0.072, "birefringence_at_589_nm": 0.081, "abbe_number": 11, "onset_of_direct_absorption_at_1_per_μm_eV": 2.83, "onset_above_band_gap_eV": 0.05, "onset_of_direct_absorption_at_10_per_μm_eV": 3.15, "direct_absorption_at_589_nm_per_μm": 0, "efficiency_of_an_ideal_solar_cell_0.5_μm_thick_by_direct_absorption_percent": 6.0}, "ground_state": {"method": "r²SCAN", "program": "dft", "energy_above_hull_meV_per_atom": 31, "magnetic_order": "antiferromagnetic", "kind_of_order_is_decided_in_this_method": false}, "notes_on_the_results": {"notes": ["Every transition is moved up by 2.04 eV, which makes the least direct gap 2.83 eV, as in HSE06. The band gap in HSE06 is 2.78 eV, and without phonons nothing is absorbed between the two.", "The transition across r²SCAN's least direct gap, at a point near k = (0.04, 0.44, −0.5), is weak: its Kane energy 2|p|²/m is 0.02 eV, as a mean over polarisations. No transition at that point up to 3.0 eV higher has a mean Kane energy of 1 eV.", "The polarisations' onsets lie close together: their spread, from where one reaches 1 per μm to where all do, is 0.04 eV.", "Up to 10 eV, the mean ε₂, smoothed by 0.1 eV, has peaks of 1.7 at 3.3 eV, 1.8 at 4.0 eV and 2.9 at 6.0 eV.", "Sunlight (AM1.5G) offers 3.2 mA/cm² above the band gap of 2.78 eV, of which a film 500 nm thick on a mirror, with no reflection at its front, absorbs 2.7 by direct transitions. With only the radiative loss of a perfect absorber with that gap, a film's efficiency would be 6.0%. That is as uncertain as the absorption near the edge.", "The shift exceeds the gap that it corrects, so the strength of the absorption near the edge is uncertain. Where that absorption is strong, the index is uncertain too, even at long wavelengths. In a magnet one shift for all transitions is crude, and those within an ion's own shell, which colour many such crystals, are missing. If p, d or f levels of Te form a band edge, spin–orbit coupling mixes them, which can brighten a weak or forbidden transition, though not one that parity forbids.", "The remaining notes are on the crystal's structure and ground state.", "The magnetic order is undecided, since the lowest states are too close to rank with confidence.", "Without a U, the gap in r²SCAN of a compound with moments on an open d shell can be several times too narrow."]}, "run_times": {"this_property": ["HSE06 single point with band energies (60 atoms, 9 k-points, bands at 8 k-points, spin-polarised): 3.6 min on 32 vCPUs (AMD EPYC).", "r²SCAN single point with independent-particle optics (60 atoms, 60 k-points, 30-point k-mesh for the optics, 454 bands, k·p interpolation between the k-points, spin-polarised): 4.7 min on 16 vCPUs (AMD EPYC).", "r²SCAN single point with independent-particle optics (60 atoms, 60 k-points, 1 k-point for the optics, 73 empty bands, spin-polarised): 6.6 min on 16 vCPUs (AMD EPYC).", "Together these used 4.9 vCPU-hours."]}}